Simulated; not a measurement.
{"formula": "Ti4VGa5", "space_group": "P4/mmm", "property": "a calculation that gave no result", "of": {"calculation": "the spins' linear response", "settings": {"transition": "Néel", "functional": "r2SCAN"}}, "method": {"name": "the spins' linear response, for the crystal as relaxed in r²SCAN", "program": "dft"}, "caution": "The crystal's structure or ground state is in some doubt; see the notes after the results.", "structure": {"cell": {"a": 2.774, "c": 19.774}, "sites": [["Ti", "2g", 0, 0, 0.1982], ["Ti", "2g", 0, 0, 0.399], ["V", "1a", 0, 0, 0], ["Ga", "1d", 0.5, 0.5, 0.5], ["Ga", "2h", 0.5, 0.5, 0.097], ["Ga", "2h", 0.5, 0.5, 0.2987]], "relaxed_in": "r²SCAN", "starting_structure": "a calculated one from the Alexandria database"}, "ground_state": {"method": "r²SCAN", "program": "dft", "energy_above_hull_meV_per_atom": 12, "magnetic_order": "antiferromagnetic"}, "notes_on_the_results": {"notes": ["The calculation in r²SCAN gave no ordering temperature. The response couldn't be completed, as happens where a moment dies on the finer mesh or the state is unstable, so there are no values.", "The remaining notes are on the crystal's structure and ground state.", "Only some starts reach its moments, and DFT often gives such a metal moments that the real one lacks, so this one's may not be real."]}, "run_times": {"this_calculation": ["r²SCAN single point (20 atoms, 49 k-points, spin-polarised, light settings): 15 s on 4 vCPUs (AMD EPYC).", "r²SCAN single point with exchange couplings, stopped by an error (20 atoms, 392 k-points, spin-polarised): 31 min on 32 vCPUs (AMD EPYC).", "Together these used 16 vCPU-hours."]}}